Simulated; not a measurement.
{"formula": "KUBr6", "space_group": "Cc", "property": "refractive index and optical absorption", "method": {"name": "r²SCAN+rVV10 by independent particles, moved to HSE06's gap, without excitons, local fields, phonons or spin–orbit coupling", "program": "dft", "known_error": "We have no test on magnets, and in our tests on 54 other crystals with direct gaps over 1.2 eV, it missed the refractive index measured below the gap by 3% on average."}, "notes": ["In a magnet one shift for all transitions is crude, and those within an ion's own shell, which colour many such crystals, are missing. With uranium, spin–orbit coupling could lower the edge by anything from almost nothing to about 1.2 eV, and no value from this spectrum is corrected for that. If p, d or f levels of uranium form a band edge, spin–orbit coupling mixes them, which can brighten a weak or forbidden transition, though not one that parity forbids. r²SCAN+rVV10 misplaces the f levels of uranium, so the transitions from or to them are unreliable.", "Spin–orbit coupling, which is left out, splits a partly filled f shell, and may change the gap and this spectrum markedly.", "The onsets share the error of HSE06's gap. We have no test on such magnets, and in our tests on four magnetic dioxides of actinides HSE06 missed the measured gap by 0.3 eV on average.", "The remaining notes are on the crystal's structure and ground state.", "A partly filled 5f shell has several states in r²SCAN, and a calculation can end in one that is up to 0.1 eV per atom above the lowest, with another gap and another ranking of the magnetic orders.", "The ground state's moments on uranium are the spins alone, without the orbital moments that spin–orbit coupling brings. The real moments on uranium, and their order, may be quite different, or they may vanish.", "r²SCAN puts the filled 5f levels of uranium too high and the empty ones too low, so the real gap may be much wider than r²SCAN's, as it was by 1.5 to 2 eV in our tests of three dioxides.", "With spin–orbit coupling a gap in r²SCAN+rVV10 is usually too narrow, so it needn't be nearer the real one than the gap without.", "r²SCAN+rVV10 can choose the wrong magnetic order, or give one to a crystal that really has none."], "caution": "The crystal's structure or ground state is in some doubt; see the notes after the results.", "values": {"refractive_index_at_long_wavelengths": 1.86, "electronic_permittivity": 3.47, "refractive_index_at_589_nm": 1.94, "refractive_index_at_589_nm_by_polarisation": {"at 40° from c": 1.93, "at 27° from a": 1.94, "along b": 1.95}, "birefringence_at_long_wavelengths": 0.019, "birefringence_at_589_nm": 0.023, "abbe_number": 14, "onset_of_direct_absorption_at_1_per_μm_eV": 3.49, "onset_above_band_gap_eV": 0.58, "onset_of_direct_absorption_at_10_per_μm_eV": 3.62, "direct_absorption_at_589_nm_per_μm": 0, "efficiency_of_an_ideal_solar_cell_0.5_μm_thick_by_direct_absorption_percent": 1.4}, "structure": {"cell": {"a": 7.504, "b": 12.882, "c": 12.673, "beta": 103.12}, "sites": [["K", "4a", 0, 0.0931, 0], ["U", "4a", 0.0315, 0.4266, 0.0923], ["Br", "4a", 0.0587, 0.4023, 0.4754], ["Br", "4a", 0.2025, 0.3166, 0.9632], ["Br", "4a", 0.2085, 0.1202, 0.459], ["Br", "4a", 0.3612, 0.4671, 0.2256], ["Br", "4a", 0.3586, 0.0451, 0.2099], ["Br", "4a", 0.4885, 0.2428, 0.706]], "relaxed_in": "r²SCAN+rVV10", "starting_structure": "a guess, made by putting other elements into another crystal's structure, and relaxing or resizing it with learned potentials"}, "ground_state": {"method": "r²SCAN+rVV10", "program": "dft", "energy_above_hull_meV_per_atom": 0, "magnetic_order": "antiferromagnetic"}, "notes_on_the_results": {"notes": ["Every transition is moved up by 1.38 eV, which makes the least direct gap 2.93 eV, as in HSE06. The band gap in HSE06 is 2.91 eV, and without phonons nothing is absorbed between the two.", "The transition across r²SCAN+rVV10's least direct gap is forbidden or nearly so: its Kane energy 2|p|²/m is under 0.01 eV. The first transition at that point whose mean Kane energy is 1 eV or more lies 2.74 eV higher.", "Direct absorption that is under 1 per μm, but can still matter in a thick piece, begins at the least direct gap of 2.93 eV.", "The polarisations' onsets lie close together: their spread, from where one reaches 1 per μm to where all do, is 0.03 eV.", "Up to 10 eV, the mean ε₂, smoothed by 0.1 eV, has peaks of 3.3 at 3.9 eV, 2.3 at 4.6 eV, 3.0 at 5.9 eV and 3.5 at 7.5 eV.", "Sunlight (AM1.5G) offers 2.4 mA/cm² above the band gap of 2.91 eV, of which a film 500 nm thick on a mirror, with no reflection at its front, absorbs 0.6. With only the radiative loss of a perfect absorber with that gap, a film's efficiency would be 1.4%.", "The remaining notes are on the crystal's structure and ground state.", "The crystal's relaxation moved far from the starting structure.", "The crystal's strongest bonds, judged by their lengths, formed layers before its relaxation, and now form a three-dimensional network."]}, "run_times": {"this_property": ["HSE06 single point with band energies, 2 runs (32 atoms, 4 k-points, bands at 6 k-points, spin-polarised): 16 to 17 min each on 32 vCPUs (Intel Xeon).", "PBEsol+U single point, 2 runs (32 atoms, 4 k-points, spin-polarised): 70 to 72 s each on 4 vCPUs (Intel Xeon).", "PBEsol+U search for the lowest filling of the orbitals (32 atoms, 4 k-points, spin-polarised, light settings): 4.1 min on 4 vCPUs (Intel Xeon).", "r²SCAN+rVV10 single point with independent-particle optics, 2 runs (32 atoms, 40 k-points, spin-polarised): 5.9 min (1 k-point for the optics, 114 empty bands) and 66 min (248 empty bands, k·p interpolation between the k-points) on 16 vCPUs.", "Together these used 37 vCPU-hours."]}}